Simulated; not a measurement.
{"formula": "SeS", "space_group": "C2", "property": "surface energy and band edges", "of": {"face": "(0 1 0)", "terminations": ["S, with Se at 1.93 Å beneath it as cut", "Se, with S at 1.93 Å beneath it as cut"]}, "method": {"name": "r²SCAN+rVV10 on a slab", "program": "dft"}, "notes": ["The cut breaks no bond between nearest neighbours.", "The slab's two sides differ, so its energy and stress are their means, and any pair of numbers is in the order of the terminations.", "The slab is bare and stoichiometric. A learned potential (PET-OMat) chose its cut.", "The remaining notes are on the crystal's structure and ground state.", "The gap in r²SCAN+rVV10 is typically 20 to 30% too narrow, by our tests."], "caution": "Some of these results are doubtful; see the notes after them.", "structure": {"cell": {"a": 8.059, "b": 5.379, "c": 5.013, "beta": 89.93}, "sites": [["Se", "4c", 0.1086, 0, 0.1683], ["S", "4c", 0.0966, 0.3586, 0.3541]], "relaxed_in": "r²SCAN+rVV10", "starting_structure": "a calculated one from the Alexandria database", "slab": {"atoms": 32, "thickness_A": 21.5, "surface_cell": {"a": 5.01, "b": 8.06, "gamma": 90.1}}}, "values": {"mean_surface_energy_J_per_m2": null, "ionisation_energy_eV": null, "electron_affinity_eV": null}, "ground_state": {"method": "r²SCAN+rVV10", "program": "dft", "energy_above_hull_meV_per_atom": 56, "magnetic_order": "none"}, "notes_on_the_results": {"notes": ["As cut, the slab has an electric field inside, from a polar cut or from charge that passes between its sides, and it wasn't relaxed. Another termination of this face needn't have one. Such a field tilts a slab's levels, and makes its energy depend on its thickness. So its figures are unreliable, and none is given as a value.", "The remaining notes are on the crystal's structure and ground state.", "The crystal's relaxation moved far from the starting structure.", "Another structure of this formula, one built by analogy with a form of TeSe, in space group P1, lies 13 meV per atom below the crystal."], "on_the_method": {"known_error": "None applies, since it gives no value."}}, "run_times": {"this_property": ["The learned potential PET-OMat, first guess at the structure, which DFT may not use (4 atoms): 12 s on 4 vCPUs (AMD EPYC).", "The learned potential PET-OMat, screening and relaxations of candidate slabs, 4 runs (at most 128 atoms): from 27 s (1 face) to 3.4 min (12 faces) on 16 vCPUs, summing to 6.0 min.", "r²SCAN+rVV10 single point, 7 runs: from 14 s (24 atoms, 20 k-points, cell with vacuum) to 88 s (24 atoms, 132 k-points, cell with vacuum) on 16 vCPUs (AMD EPYC), summing to 4.5 min.", "r²SCAN+rVV10 single point, 5 runs: from 6 s (4 atoms, 108 k-points) to 17 s (16 atoms, 16 k-points, cell with vacuum) on 4 vCPUs (AMD EPYC), summing to 49 s.", "r²SCAN+rVV10 relaxation in a fixed cell (16 atoms, 12 k-points, cell with vacuum, 11 steps): 23 s on 16 vCPUs (AMD EPYC).", "r²SCAN+rVV10 single point with band energies, 2 runs (4 atoms, bands at 1 k-point): 5 s (75 k-points) and 6 s (90 k-points) on 4 vCPUs (AMD EPYC).", "HSE06 single point with band energies (4 atoms, 90 k-points, bands at 5 k-points): 13 s on 16 vCPUs (AMD EPYC).", "Together these used 3.0 vCPU-hours.", "These runs were for 4 cuts of its faces together."]}}